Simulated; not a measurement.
{"film": "amorphous In–Ga oxide (In:Ga = 1:5)", "defect": "one N in place of an O", "series": "N atoms in place of O in amorphous In–Ga oxide (In:Ga = 1:5), from site to site", "method": "Plane-wave PAW DFT in our DFT code, at the one k-point (¼, ¼, ¼) and at the film's own fixed lattice. r²SCAN found the structures, with the middle of a smooth cutoff at 330 eV in the searches and then at 540 eV. HSE06, DD-PBE0 and HISS are single points at those structures, at 510 eV. DD-PBE0 has 1/ε∞ = 0.298 of exact exchange, by the film's calculated ε∞, and HISS is a double range-separated hybrid. An even number of electrons was relaxed without spin, and then tested for a lower magnetic state in r²SCAN, but not in the hybrids. \"HSE06, relaxed\" is no single point, but has each structure converged again in HSE06. At each charge DFT relaxed starting structures about the site. Where a first round of those gave a form of the wanted sort, with an even number of electrons, a learned potential proposed more. The lowest form of that sort was taken, which needn't be the lowest in the cell. Where hops were searched, it then settled, step by step, into any lower minimum that it reaches with its charge kept, either over less than 0.2 eV or, if that minimum is no hop away, by a way no higher than its lowest hop. The film wasn't annealed about it. At −1 it's the ion N³⁻ at the chosen O's site, or within 2.5 Å of it. At 0 that N has one hole, and at +1 it's bonded to a neighbouring O, wherever the two then lie. A lone N with two holes, or one that is bonded to several O, wasn't searched. A single hole counts as trapped if two atoms have at least 0.45 of its spin in r²SCAN, by Hirshfeld's moments. r²SCAN tends to spread a hole, and to distort the film too little about it. It may find none where a hybrid would, and the hybrids' single points may bind one too weakly. That, or a missed form, would make the correlation energy U too low. A formation energy has the Fermi level at the same method's conduction edge, counts N from ½N₂ and O from ½O₂ at rest, and has Kumagai and Oba's correction for a charge's images. A level (q/q′) is the Fermi level at which those charges' lowest forms tie. Unless they say otherwise, levels are counted from the same method's conduction edge in the perfect cell, with its atoms at rest, so a positive one is in the band. The valence edge is that cell's highest filled level, and a level under it means that the holes would rather be in the band. Two charges' forms may lie at different places, and what is calculated from both then includes the energy of that move. The edges are from a 2×2×2 mesh through Γ. Electrons that spread over more than a quarter of the atoms are the band's, and give no value. Atoms' charges and spins, lengths and harmonic wavenumbers are r²SCAN's, the last with all but the defect's own atoms held. A free energy adds the ideal gases, those atoms' modes and an O₂'s spin states, less the chosen O's three modes for each O of the film that those atoms include or replace, and no other change in the film's vibrations or edges. To see whether the glass itself had relaxed, each of r²SCAN's forms was undone and relaxed, which can miss a gain. A form one hop away wasn't, and may include one. It's the end of a hop that was recorded, and others may end lower. In, Ga and Zn count as bonded to O, F or N within 2.65, 2.35 and 2.5 Å, and to Cl within 0.35 more. Two anions are bonded within 2.1 Å, or 2.3 with Cl. A metal's count of O leaves out an added O₂. Its bond to O is broken or made if it passes that length by 0.15 Å on both sides. Coordinates are in Å from the middle of the defect's anions, or from the O that has most of a lone hole, as are a form's distances to the chosen site and to other forms. The film's change leaves out any atom that is added or taken out, with its bonds.", "film's_making": "The film is modelled by 8 cubic, periodic and stoichiometric cells of 180 atoms, with no surface and no hydrogen of their own. A learned potential cooled each from a melt, at 10 K/ps from 1,900 to 700 K, at no pressure. r²SCAN relaxed the cells to zero pressure, though a cube keeps a shear stress of about 1 GPa, and aged them: it put a vacancy (neutral, and +2) or a proton at each O, or a hydride beside each metal atom, relaxed, undid that and relaxed again, and kept any form that was over 0.04 eV lower with no O–O or metal–metal bond. A wider search can still find lower ones. A sputtered or ALD film isn't made so, and its structure may differ.", "known_errors": "At 30 sites of ten such defects in three compositions, r²SCAN's search was repeated with up to twice the starts and other random shakes. Of their 55 forms, 51 kept their energy within 0.05 eV. The other four differed by 0.3 to 0.5 eV (20 to 35% of r²SCAN's mean gap), two each way, so a search can miss a lower form. In cells four times as large, relaxed again in r²SCAN at the lower cutoff and with no new search, 55 formation energies moved by 0.13 eV, and 39 levels by 0.12 (root mean squares; both about 9% of that gap). Those of charged added O, of two holes and of two trapped electrons moved by up to 0.5. At the same structures, 16 r²SCAN levels differed in VASP by 0.04 eV, and 47 formation energies by 0.08 (root mean squares; 3 and 6% of that gap). From each method's conduction edge, 27 two-electron levels of added O, and of N, F or Cl in an O's place, lay on average 0.60 eV higher in r²SCAN than in the RPA with G₀W₀'s edge, and 0.42 higher in HSE06 (20 and 14% of G₀W₀'s gap). DD-PBE0's and HISS's differed from the RPA's by 2 and 4% of it (root mean squares).", "lab_check": "No energy or level of this defect in an amorphous film was compared with a measurement, so those and their trends with composition are unchecked. In crystals, the enthalpies of making Zn₃N₂, GaN and InN from their metals' oxides and N₂, with O₂ given off, were compared with measured ones, at 298 K and with r²SCAN's harmonic modes. HSE06's were 8% too low (0.39 eV for each N; a root mean square), which misses our bar of 0.2 eV, DD-PBE0's 8%, r²SCAN's 6% and HISS's 3%. HSE06's changes between metals were off by 22% of the measured changes, within our bar of 50%. In crystalline ZnO, the (0/−1) level's depth under the conduction edge was compared with a measured optical threshold. HSE06's was 45% too shallow (0.95 eV), which misses our bar of 0.3 eV, r²SCAN's 72%, DD-PBE0's 30% and HISS's 27%, though a threshold can overstate a level's depth. There HSE06 puts most of the neutral form's hole on N, as is observed. The level's change between oxides is unchecked. HSE06's gap of amorphous InGaZnO₄ is 21% under measured ones, and DD-PBE0's and HISS's are 8 to 9% over.", "cell": {"atoms": "In12 Ga60 O108", "side_Å": 12.98, "film's_density_g/cm³": 5.5}, "site": "cell 2, site 98 (Ga3), an O that was chosen at random, apart from its cell's others", "that_O_in_the_perfect_film": {"its_metals_(and_how_many_O_each_has)": "Ga at 1.87 Å (4 O), Ga at 1.91 Å (5 O), Ga at 1.92 Å (5 O)", "Bader_charge_e": -1.3, "electron's_potential_energy_over_the_mean_at_O_eV": -0.03, "atoms_within_3.5_Å_of_it_xyz": "O 0.00 0.00 0.00; Ga -1.04 -0.68 1.39; Ga 0.87 1.69 0.13; Ga -0.46 -0.93 -1.62; O -2.53 0.37 0.65; O 0.15 -2.57 -0.74; O 2.57 0.75 0.36; O -1.26 0.65 -2.30; O -0.72 2.92 -0.13; O -0.34 -0.19 3.01; O 0.89 2.30 1.94; Ga -2.16 2.17 0.83; O 1.46 1.25 -2.55; O -1.19 -2.50 1.71; O 0.88 -1.36 -2.87; Ga 1.98 -2.69 -1.05"}, "cell's_gap_eV": {"r²SCAN": 2.07, "HSE06": 3.18, "DD-PBE0": 4.38, "HISS": 4.22, "HSE06, relaxed": 3.21}, "calculated_static_permittivity_in_the_correction": 11.8, "charges": [{"charge": "+1", "starting_structures": "33", "it_is": "N bonded to an O", "bonds": ["O–N at 1.508 Å"], "its_anions": [{"atom": "O", "its_metals_(and_how_many_O_each_has)": "Ga at 1.85 Å (4 O), Ga at 2.09 Å (5 O)", "Bader_charge_e": -0.9}, {"atom": "N", "its_metals_(and_how_many_O_each_has)": "Ga at 1.94 Å (4 O), Ga at 1.97 Å (4 O), Ga at 2.14 Å (4 O)", "Bader_charge_e": -0.9}], "from_the_chosen_site_Å": 1.62, "film's_change": {"furthest_move": "O by 1.26 Å", "move_over_0.5_Å": "2 O and 1 Ga", "bonds_broken": "3 Ga–O", "bonds_made": "3 Ga–O"}, "atoms_within_3.5_Å_xyz": "O -0.72 0.23 0.07; N 0.72 -0.23 -0.07; Ga -0.55 1.95 0.72; Ga 0.95 -1.27 -1.72; Ga 1.57 -1.46 1.17; Ga 2.25 1.26 0.15; Ga -2.51 -0.74 -0.41; O 0.29 0.21 -2.69; O 0.89 2.67 -0.24; O -1.80 -2.52 -0.48; O 3.21 -0.43 0.57; O 1.83 -2.70 -0.43; O 1.56 -0.70 2.88; Ga -1.41 0.73 -3.00; O -2.46 -0.62 -2.34; O -1.40 -0.13 3.18; O 0.56 -2.94 1.78", "its_own_atoms'_wavenumbers_cm⁻¹": [852, 648, 604, 514, 334, 231], "formation_energy_eV": {"r²SCAN": 4.81, "HSE06": 5.03, "DD-PBE0": 5.62, "HISS": 5.75, "HSE06, relaxed": 5.04}, "of_which_the_images'_correction_in_r²SCAN_eV": 0.13, "to_add_for_a_free_energy_eV": {"against": "1 bar of N₂ and 0.2 bar of O₂"}}, {"charge": "0", "starting_structures": "7, of which 1 shared their charge with a band, or had no bond to hold it", "its_anions": [{"atom": "N", "its_metals_(and_how_many_O_each_has)": "Ga at 1.91 Å (3 O), Ga at 1.93 Å (4 O), Ga at 1.94 Å (4 O)", "Bader_charge_e": -1.15, "spin": 0.78}], "atoms_with_at_least_0.1_of_the_hole's_spin": [{"atom": "N", "its_metals_(and_how_many_O_each_has)": "Ga at 1.91 Å (3 O), Ga at 1.93 Å (4 O), Ga at 1.94 Å (4 O)", "Bader_charge_e": -1.15, "spin": 0.78, "is_the_defect's_own_atom": true}], "from_the_chosen_site_Å": 0.09, "film's_change": {"furthest_move": "O by 0.06 Å"}, "atoms_within_3.5_Å_xyz": "N 0.00 0.00 0.00; Ga -0.97 -0.74 1.47; Ga 0.92 1.69 0.17; Ga -0.39 -0.99 -1.63; O -2.45 0.35 0.67; O -1.19 0.61 -2.31; O 2.61 0.67 0.41; O 0.27 -2.62 -0.71; O -0.66 2.92 -0.10; O -0.24 -0.26 3.08; Ga -2.09 2.15 0.86; O 0.97 2.28 1.98; O 1.56 1.20 -2.58; O -1.12 -2.56 1.76; O 0.95 -1.41 -2.87", "formation_energy_eV": {"r²SCAN": 4.18, "HSE06": 4.24, "DD-PBE0": 4.24, "HISS": 4.29, "HSE06, relaxed": 4.24}}, {"charge": "−1", "starting_structures": "22", "it_is": "a nitride ion", "its_anions": [{"atom": "N", "its_metals_(and_how_many_O_each_has)": "Ga at 1.83 Å (3 O), Ga at 1.86 Å (4 O), Ga at 1.88 Å (4 O)", "Bader_charge_e": -1.57}], "from_the_chosen_site_Å": 0.2, "film's_change": {"furthest_move": "O by 0.39 Å"}, "atoms_within_3.5_Å_xyz": "N 0.00 0.00 0.00; Ga -1.05 -0.57 1.39; Ga -0.61 -0.71 -1.60; Ga 0.74 1.72 0.16; O 2.52 0.89 0.44; O 0.02 -2.62 -1.04; O -2.68 0.51 0.71; O -1.43 0.87 -2.30; O -0.48 -0.10 3.09; O 0.77 2.39 1.98; O -0.86 3.08 -0.08; O -1.26 -2.41 1.71; O 0.68 -1.08 -2.97; O 1.34 1.44 -2.59; Ga -2.28 2.30 0.86; Ga 1.86 -2.61 -0.97", "its_own_atoms'_wavenumbers_cm⁻¹": [740, 736, 337], "highest_filled_Kohn–Sham_level,_where_it's_over_the_valence_edge_and_lies_at_the_defect,_from_the_conduction_edge_eV": {"r²SCAN": -0.64, "HSE06": -1.55, "DD-PBE0": -2.68, "HISS": -2.38, "HSE06, relaxed": -1.56}, "formation_energy_eV": {"r²SCAN": 3.84, "HSE06": 3.61, "DD-PBE0": 3.15, "HISS": 3.41, "HSE06, relaxed": 3.58}, "of_which_the_images'_correction_in_r²SCAN_eV": 0.13, "to_add_for_a_free_energy_eV": {"against": "1 bar of N₂ and 0.2 bar of O₂", "100 °C": -0.05}}], "between_the_charges'_forms_in_r²SCAN_Å": {"+1 and 0": 1.5, "+1 and −1": 1.8, "0 and −1": 0.3}, "levels_from_the_conduction_edge_eV": {"(+1/−1)": {"r²SCAN": -0.49, "HSE06": -0.71, "DD-PBE0": -1.23, "HISS": -1.17, "HSE06, relaxed": -0.73}, "(+1/0)": {"r²SCAN": -0.64, "HSE06": -0.79, "DD-PBE0": -1.38, "HISS": -1.46, "HSE06, relaxed": -0.8}, "(0/−1)": {"r²SCAN": -0.34, "HSE06": -0.64, "DD-PBE0": -1.09, "HISS": -0.88, "HSE06, relaxed": -0.67}}, "those_levels_over_the_valence_edge_eV": {"(+1/−1)": {"r²SCAN": 1.58, "HSE06": 2.47, "DD-PBE0": 3.15, "HISS": 3.05, "HSE06, relaxed": 2.48}, "(+1/0)": {"r²SCAN": 1.43, "HSE06": 2.4, "DD-PBE0": 3.0, "HISS": 2.76, "HSE06, relaxed": 2.41}, "(0/−1)": {"r²SCAN": 1.73, "HSE06": 2.55, "DD-PBE0": 3.29, "HISS": 3.34, "HSE06, relaxed": 2.54}}, "correlation_energy_U,_the_second_electron's_level_less_the_first's_eV": {"r²SCAN": 0.3, "HSE06": 0.15, "DD-PBE0": 0.29, "HISS": 0.58, "HSE06, relaxed": 0.13}, "stablest_of_these_charges_at_the_conduction_edge,_before_any_hop": {"r²SCAN": "−1", "HSE06": "−1", "DD-PBE0": "−1", "HISS": "−1", "HSE06, relaxed": "−1"}, "those_methods_agree_on_it": true, "formation_energy_of_this_site's_bare_vacancy,_before_any_settling_elsewhere,_by_charge_eV": {"+2": {"r²SCAN": 3.0, "HSE06": 3.3, "DD-PBE0": 4.38, "HISS": 4.48, "HSE06, relaxed": 3.33}, "0": {"r²SCAN": 3.93, "HSE06": 3.81, "DD-PBE0": 3.95, "HISS": 4.3, "HSE06, relaxed": 3.81}}, "energy_of_filling_it_from_½N₂,_with_electrons_at_the_conduction_edge_eV": {"from charge 0 to −1": {"r²SCAN": -0.1, "HSE06": -0.2, "DD-PBE0": -0.8, "HISS": -0.89, "HSE06, relaxed": -0.23}, "from charge +2 to −1": {"r²SCAN": 0.84, "HSE06": 0.31, "DD-PBE0": -1.23, "HISS": -1.07, "HSE06, relaxed": 0.25}}, "note_on_the_runs": "A run of rough relaxations has up to four, with the time of all and the steps of the longest.", "run_times": ["rough r²SCAN relaxations of a search, in our DFT code, 32 runs (180 atoms): 95 to 2,555 s each on 4 vCPUs (AMD EPYC, Intel Xeon).", "relaxations with a learned potential, and not DFT, 2 runs (180 atoms): 6 s each on one shared H100.", "r²SCAN relaxation and single point, in our DFT code, 4 runs (180 atoms): 171 to 542 s each on 8 vCPUs (AMD EPYC, Intel Xeon).", "single points in HSE06, DD-PBE0, HISS, with the search for lower states, in our DFT code, 4 runs (180 atoms): 45 to 88 s each on one H100.", "HSE06 relaxation and single point, in our DFT code, 4 runs (180 atoms): 23 to 43 s each on one H100.", "r²SCAN force constants by finite differences, in our DFT code, 3 runs (180 atoms): 463 to 1,522 s each on 8 vCPUs (Intel Xeon).", "the molecule N₂ in each method, with its modes, in our DFT code (2 atoms): 297 s on 8 vCPUs (AMD EPYC).", "the molecule O₂ in each method, in our DFT code (2 atoms): 52 s on one H200.", "single points in r²SCAN, HSE06, DD-PBE0, HISS, with the search for lower states, in our DFT code (180 atoms): 142 s on one H100.", "single points in HSE06, with the search for lower states, in our DFT code (180 atoms): 39 s on one H100."]}